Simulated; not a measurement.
{"formula": "IrSn4", "space_group": "P3_121", "property": "plasma frequency and Fermi velocity", "method": {"name": "r²SCAN", "program": "The DFT code and BoltzTraP2 26.3.1", "known_error": "In our tests on 28 metals, its plasma frequencies missed the measured ones by 13% in the median and were mostly too high, most of all in the magnets Fe and FeSn, at 1.7 and 2.6 times the measured."}, "notes": ["BoltzTraP2 interpolated the bands from 511 irreducible k-points. The sums over the Fermi surface are at 300 K, without spin–orbit coupling. The plasma frequency is Drude's, unscreened. All electrons are taken to have one mean free path λ, which isn't calculated. Correlations that make electrons heavier are left out.", "The remaining notes are on the crystal's structure and ground state.", "r²SCAN puts grey tin, the reference for Sn, about 0.1 eV per atom too far below white tin, the metal (against the real difference in Mehl et al., arXiv:2010.07168). So a metal's formation energy can be about 0.1 eV too high for each Sn atom, as our fit to measured intermetallics also finds, with a wide scatter. That changes its energy above the hull only where elemental Sn is a competing phase."], "structure": {"cell": {"a": 6.848, "c": 8.618}, "sites": [["Ir", "3a", 0.3117, 0, "1/3"], ["Sn", "3b", 0.0842, 0, "5/6"], ["Sn", "3b", 0.629, 0, "5/6"], ["Sn", "6c", 0.234, 0.4951, 0.9345]], "relaxed_in": "r²SCAN", "starting_structure": "a calculated one from the Materials Cloud three-dimensional crystals database, as copied in the data set Massive Atomic Diversity"}, "values": {"plasma_frequency_eV": 1.91, "rms_fermi_velocity_1e5_m_per_s": 3.57, "resistivity_times_mean_free_path_1e-16_ohm_m2": 51.0, "lowest_plasma_frequency_eV": 1.43, "highest_plasma_frequency_eV": 2.62, "resistivity_times_mean_free_path_along_best_axis_1e-16_ohm_m2": 28.5, "resistivity_times_mean_free_path_along_worst_axis_1e-16_ohm_m2": 84.0}, "ground_state": {"method": "r²SCAN", "program": "dft", "energy_above_hull_meV_per_atom": 13, "magnetic_order": "none"}, "notes_on_the_results": {"notes": ["The plasma frequency is 1.43 eV in the ab plane and 2.62 along c, with a root mean square of 1.91.", "The resistivity times λ is 84.0 × 10⁻¹⁶ Ω m² in the ab plane and 28.5 along c, with a harmonic mean of 51.0."]}, "run_times": {"this_property": ["r²SCAN single point with band energies, 7 runs (15 atoms, 144 k-points): from 28 s (bands at 38 k-points) to 3.6 min (bands at 511 k-points) on 16 vCPUs, summing to 14 min.", "BoltzTraP2, band interpolation and Boltzmann transport, 4 runs (15 atoms, 6 bands): from 3 s (38 irreducible k-points) to 4 s (511 irreducible k-points) on 4 vCPUs (AMD EPYC), summing to 13 s.", "Together these used 3.8 vCPU-hours."]}}